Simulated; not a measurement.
{"formula": "KHgPuS3", "space_group": "Cmcm", "property": "effective masses", "method": {"name": "r²SCAN+rVV10 without spin–orbit coupling or phonons, as the bare bands' conductivity masses, averaged over each edge's carriers at 300 K", "program": "The DFT code and BoltzTraP2 26.3.1"}, "notes": ["A carrier's mass is the harmonic mean over directions.", "The distance to the next band is the least at one k-point, among the states within 0.1 eV of the edge.", "A density-of-states mass is that of one band with both spins which would hold as many carriers.", "The moments are held in their order, which a real crystal may have lost at 300 K. Another order, even of nearly the same energy, can halve or double a heavy mass.", "Values are capped at 50 mₑ. A heavier mass is only rough, and the interpolation's noise can make it far too light.", "In reality an actinide's 5f bands are much changed by spin–orbit coupling and by correlation, which are left out, so the figures for any edge that is made of them are only a rough guide.", "Coordinates of k are in the reciprocal axes of the conventional cell.", "The remaining notes are on the crystal's structure and ground state.", "A partly filled 5f shell has several states in r²SCAN, and a calculation can end in one that is up to 0.1 eV per atom above the lowest, with another gap and another ranking of the magnetic orders.", "r²SCAN puts the filled 5f levels of plutonium too high and the empty ones too low, so the real gap may be much wider than r²SCAN's.", "r²SCAN+rVV10 can choose the wrong magnetic order, or give one to a crystal that really has none."], "caution": "Some of these results are doubtful; see the notes after them.", "structure": {"cell": {"a": 4.163, "b": 13.979, "c": 10.799}, "sites": [["K", "4c", 0, 0.2608, 0.25], ["Hg", "4c", 0, 0.551, 0.25], ["Pu", "4a", 0, 0, 0], ["S", "4c", 0, 0.9324, 0.25], ["S", "8f", 0, 0.3685, 0.5472]], "relaxed_in": "r²SCAN+rVV10", "starting_structure": "a calculated one from the Alexandria database"}, "values": {"electron_mass_mₑ": 4.9, "electron_masses_by_direction_mₑ": {"along c": 2.2, "along a": 6.6, "along b": "over 50"}, "electron_density_of_states_mass_mₑ": 5.4, "effective_density_of_conduction_states_at_300_K_per_cm3": 3.2e+20, "conduction_bottom_at": "zone-boundary point k = (0.5, 0.5, 0)", "distance_to_the_next_conduction_band_of_its_spin_eV": 0.07, "distance_to_the_conduction_bottom_of_the_other_spin_eV": 0.17, "hole_mass_mₑ": 4.5, "hole_masses_by_direction_mₑ": {"along c": 2.0, "along a": 6.5, "along b": "over 50"}, "hole_density_of_states_mass_mₑ": 2.7, "effective_density_of_valence_states_at_300_K_per_cm3": 1.1e+20, "valence_top_at": "Γ", "distance_to_the_next_valence_band_of_its_spin_eV": 0.0, "distance_to_the_valence_top_of_the_other_spin_eV": 1.5}, "ground_state": {"method": "r²SCAN+rVV10", "program": "dft", "energy_above_hull_meV_per_atom": 39, "magnetic_order": "ferromagnetic", "kind_of_order_is_decided_in_this_method": false}, "notes_on_the_results": {"notes": ["Electrons, whose edge lies at the zone-boundary point k = (0.5, 0.5, 0): 2.17 mₑ along c, 6.63 along a and 410 along b, with a harmonic mean of 4.88. Their density-of-states mass, that of one band with both spins which would hold as many carriers as all their valleys do, is 5.43 mₑ. At the edge's own wavevector, the next band of its spin lies 0.21 eV higher. Among the states within 0.1 eV of the edge, that vertical distance falls to about 0.07 eV. The other spin's edge lies about 0.17 eV higher.", "Holes, whose edge lies at Γ: 2.00 mₑ along c, 6.48 along a and 61 along b, with a harmonic mean of 4.48. Their density-of-states mass, that of one band with both spins which would hold as many carriers as all their valleys do, is 2.74 mₑ. At the edge's own wavevector, the next band of its spin lies 0.08 eV lower. Among the states within 0.1 eV of the edge, that vertical distance falls to zero. The other spin's edge lies about 1.50 eV lower.", "HSE06 puts the conduction bottom at Γ, so the electrons' masses may differ from these.", "The gap of these bands, 0.63 eV, is well under HSE06's, 1.92, so their edges may be other states than the real ones, or have other shapes.", "A check of the slopes at some points suggests that the interpolation makes the holes about 9% too heavy.", "The remaining notes are on the crystal's structure and ground state.", "The ground state's moments on plutonium are the spins alone, without the orbital moments that spin–orbit coupling brings. The real moments on plutonium, and their order, may be quite different, or they may vanish.", "The magnetic order is undecided, since the lowest states are too close to rank with confidence."], "on_the_method": {"known_error": "We have no test on magnets or on bands as narrow as its electrons' and holes', whose masses depend strongly on the functional, and whose real carriers often hop as small polarons."}}, "run_times": {"this_property": ["r²SCAN+rVV10 single point with band energies, 7 runs (12 atoms, 144 k-points, spin-polarised): from 46 s (bands at 1 k-point) to 2.6 min (bands at 236 k-points) on 16 vCPUs (Intel Xeon), summing to 12 min.", "BoltzTraP2, band interpolation and Boltzmann transport (12 atoms, 11 bands, 692 irreducible k-points): 17 s on 4 vCPUs (Intel Xeon).", "Together these used 3.2 vCPU-hours."]}}